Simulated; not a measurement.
{"formula": "NaCd2CrF8", "space_group": "Cmmm", "property": "refractive index and optical absorption", "method": {"name": "r²SCAN+U by independent particles, moved to HSE06's gap, without excitons, local fields, phonons or spin–orbit coupling", "program": "dft", "known_error": "We have no test on magnets, and in our tests on 54 other crystals with direct gaps over 1.2 eV, it missed the refractive index measured below the gap by 3% on average."}, "notes": ["In a magnet one shift for all transitions is crude, and those within an ion's own shell, which colour many such crystals, are missing.", "The onsets share the error of HSE06's gap. In our tests on 44 magnetic insulators of 3d metals, HSE06 missed the measured gap, mostly an edge of absorption, by 0.7 eV on average, and was usually too wide.", "Coordinates of k are in the reciprocal axes of the conventional cell.", "The remaining notes are on the crystal's structure and ground state.", "In our tests on five chlorides and bromides, the gap in r²SCAN with a U was up to 1.5 eV too narrow. We have tested no fluoride, whose gap may be several eV too narrow.", "r²SCAN+U can choose the wrong magnetic order, or give one to a crystal that really has none."], "caution": "Some of these results are doubtful; see the notes after them.", "values": {"refractive_index_at_long_wavelengths": 1.5, "electronic_permittivity": 2.24, "refractive_index_at_589_nm": 1.51, "refractive_index_at_589_nm_by_polarisation": {"along a": 1.49, "along b": 1.51, "along c": 1.52}, "birefringence_at_long_wavelengths": 0.03, "birefringence_at_589_nm": 0.031, "abbe_number": 66, "onset_of_direct_absorption_at_1_per_μm_eV": 5.85, "onset_above_band_gap_eV": 0.72, "onset_of_direct_absorption_at_10_per_μm_eV": 7.49, "direct_absorption_at_589_nm_per_μm": 0, "efficiency_of_an_ideal_solar_cell_0.5_μm_thick_by_direct_absorption_percent": 0.0}, "structure": {"cell": {"a": 6.967, "b": 7.003, "c": 6.829}, "sites": [["Na", "2a", 0, 0, 0], ["Cd", "4l", 0, 0.5, 0.2511], ["Cr", "2d", 0, 0, 0.5], ["F", "4g", 0.3067, 0, 0], ["F", "4h", 0.2793, 0, 0.5], ["F", "8n", 0, 0.1849, 0.2942]], "relaxed_in": "r²SCAN+U (U = 1 eV on Cr)", "starting_structure": "a calculated one from the Alexandria database"}, "ground_state": {"method": "r²SCAN+U", "program": "dft", "energy_above_hull_meV_per_atom": 32, "magnetic_order": "ferromagnetic", "kind_of_order_is_decided_in_this_method": false}, "notes_on_the_results": {"notes": ["Every transition is moved up by 1.67 eV, which makes the least direct gap 5.19 eV, as in HSE06. The band gap in HSE06 is 5.14 eV, and without phonons nothing is absorbed between the two.", "The transition across r²SCAN+U's least direct gap, at the zone-boundary point k = (0, 1, 0), is forbidden or nearly so: its Kane energy 2|p|²/m is under 0.01 eV. The first transition at that point whose mean Kane energy is 1 eV or more lies 2.78 eV higher.", "Direct absorption that is under 1 per μm, but can still matter in a thick piece, begins at the least direct gap of 5.19 eV.", "Some polarisation reaches 1 per μm at 5.47 eV, but from 6.19 to 6.80 eV none does, and only at 7.08 eV do they all. By axis, it is first reached at 5.76 eV along a, 5.47 eV along b and 7.08 eV along c. In between, the strongest absorption falls back to 0.18 per μm, at 6.25 eV.", "Up to 12 eV, the mean ε₂, smoothed by 0.1 eV, has peaks of 2.3 at 9.7 eV and 1.3 at 11.3 eV.", "A weaker band lies below the main absorption, and the onset at 1 per μm may be either's.", "The remaining notes are on the crystal's structure and ground state.", "The magnetic order is undecided, since the lowest states are too close to rank with confidence.", "The gap depends on the order: in r²SCAN+U and on the same k-points, another state, with opposed spins and no net moment, has a gap that is 0.08 eV wider."]}, "run_times": {"this_property": ["HSE06 single point with band energies (12 atoms, 32 k-points, bands at 1 k-point, spin-polarised): 18 s on 16 vCPUs (Intel Xeon).", "r²SCAN+U single point with independent-particle optics (12 atoms, 256 k-points, 103 bands, k·p interpolation between the k-points, spin-polarised): 1.9 min on 4 vCPUs (Intel Xeon).", "r²SCAN+U single point with independent-particle optics (12 atoms, 256 k-points, 1 k-point for the optics, 27 empty bands, spin-polarised): 27 s on 16 vCPUs (Intel Xeon).", "Together these used 20 vCPU-minutes."]}}